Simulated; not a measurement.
{"formula": "C11H10O2", "space_group": "P-1", "property": "Bader charges", "method": {"name": "r²SCAN+rVV10, with Bader's analysis of the density", "program": "our DFT code", "known_error": "In our tests on over 100 crystals, our DFT code's and VASP's mean charges of an element differed by 0.01 e in the median, and by about 0.3 e at most, in perchlorates, where our DFT code's match a calculation with all the electrons."}, "notes": ["Sites are numbered by element in the order of the structure's list, and are given only where an element's atoms differ by 0.05 e or more.", "A Bader charge is not an oxidation state: in a salt it's usually smaller, and in an alloy it also counts how the atoms share the space.", "Our own script averages the atoms' charges, and gives any maximum of the density on a bond between two like atoms of a non-metal or metalloid to those atoms.", "The remaining notes are on the crystal's structure and ground state.", "In a crystal of molecules, the gap in r²SCAN+rVV10 was typically 35 to 45% narrower than by G₀W₀ in our tests."], "values": {"mean_charges_e": {"C": 0.17, "H": 0.06, "O": -1.21}, "charges_of_unlike_sites_e": {"C1": -0.03, "C2": 0.0, "C3": 0.0, "C4": -0.03, "C5": 0.47, "C6": -0.03, "C7": 1.48, "C8": 0.03, "C9": -0.02, "C10": 0.0, "C11": -0.03, "H1": 0.1, "H2": 0.06, "H3": 0.05, "H4": 0.02, "H5": 0.05, "H6": 0.05, "H7": 0.03, "H8": 0.07, "H9": 0.05, "H10": 0.11, "O1": -1.17, "O2": -1.24}, "mean_basin_volumes_Å3": {"C": 9.5, "H": 6.7, "O": 16.7}}, "structure": {"cell": {"a": 6.716, "b": 7.186, "c": 9.749, "alpha": 96, "beta": 106.78, "gamma": 109.45}, "sites": [["C", "2i", 0.0046, 0.2368, 0.3994], ["C", "2i", 0.1012, 0.8698, 0.7592], ["C", "2i", 0.1058, 0.7609, 0.8687], ["C", "2i", 0.1967, 0.0825, 0.8], ["C", "2i", 0.205, 0.8625, 0.0155], ["C", "2i", 0.2937, 0.182, 0.9458], ["C", "2i", 0.2915, 0.8294, 0.2656], ["C", "2i", 0.3016, 0.0742, 0.0582], ["C", "2i", 0.3942, 0.0453, 0.3103], ["C", "2i", 0.4011, 0.1668, 0.2124], ["C", "2i", 0.4903, 0.6089, 0.7358], ["H", "2i", 0.029, 0.5969, 0.8413], ["H", "2i", 0.0795, 0.4, 0.4116], ["H", "2i", 0.1191, 0.796, 0.5448], ["H", "2i", 0.1363, 0.1856, 0.4559], ["H", "2i", 0.1918, 0.1687, 0.7148], ["H", "2i", 0.3635, 0.3461, 0.9753], ["H", "2i", 0.3486, 0.5491, 0.7744], ["H", "2i", 0.3915, 0.463, 0.222], ["H", "2i", 0.4282, 0.5659, 0.6163], ["H", "2i", 0.4694, 0.1096, 0.4274], ["O", "2i", 0.2027, 0.7453, 0.1167], ["O", "2i", 0.2749, 0.7105, 0.3463]], "relaxed_in": "r²SCAN+rVV10", "starting_structure": "a measured one from the Crystallography Open Database"}, "ground_state": {"method": "r²SCAN+rVV10", "program": "our DFT code", "energy_above_hull_meV_per_atom": 159, "magnetic_order": "none"}, "notes_on_the_results": {"notes": ["The remaining notes are on the crystal's structure and ground state.", "Its volume ends 8% smaller than in the measured structure from which it began. The calculation leaves out thermal and zero-point expansion."]}, "run_times": {"this_property": ["Our DFT code, r²SCAN+rVV10 single point with Bader charges (46 atoms, 112 k-points): 39 s on 16 vCPUs (Intel Xeon)."]}}